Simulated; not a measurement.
{"formula": "Y3Au3Sb4", "space_group": "I-43d", "property": "point defect", "of": {"defect": "O on Sb's site"}, "method": {"name": "HSE06 supercell at one k-point, with the atoms held where r²SCAN left them after a search in PBEsol, and corrected for its size", "program": "VASP 6.6.1, with our DFT code for the band gap and the permittivities, our DFT code for the step to the valence-band top, and pydefect 0.10.1 for the correction", "known_error": "Twenty donors' levels were 0.13 eV from measured ones on average, but the eight deeper than 0.1 eV were 0.3 off and the worst 1.2. Any check of this hybrid's levels against measurement, here or in the notes, used r²SCAN's step from the supercell's highest filled level to the valence-band top. None was repeated with the hybrid's own step, which is used here. That step is calculated in our DFT code, and is taken to be the same in VASP."}, "notes": ["Only the nearest neighbours are listed, so longer bonds may be left out."], "caution": "Some of these results are doubtful; see the notes after them.", "structure": {"cell": {"a": 9.908}, "sites": [["Y", "12a", 0.375, 0, 0.25], ["Au", "12b", 0.875, 0, 0.25], ["Sb", "16c", 0.0867, 0.0867, 0.0867]], "relaxed_in": "r²SCAN", "starting_structure": "a measured one from the Crystallography Open Database"}, "values": {"host_band_gap_eV": 0.97, "stable_charges": [1, 0, -1, -2, -3], "transition_levels": [{"charges": "+1/0", "above_valence_band_eV": 0.44, "below_conduction_band_eV": 0.53}, {"charges": "0/-1", "above_valence_band_eV": 0.6, "below_conduction_band_eV": 0.37}, {"charges": "-1/-2", "above_valence_band_eV": 0.79, "below_conduction_band_eV": 0.18}, {"charges": "-2/-3", "above_valence_band_eV": 0.91, "below_conduction_band_eV": 0.06}]}, "ground_state": {"method": "r²SCAN", "program": "our DFT code", "energy_above_hull_meV_per_atom": 0, "magnetic_order": "none"}, "notes_on_the_results": {"notes": ["Charges from +1 to −3 were calculated, in a supercell of 60 atoms whose images lie 9.9 Å apart. There, at one mean-value k-point, away from Γ, VASP relaxed 21 defect structures with PBEsol, and then, with r²SCAN, the best at each charge that the defect held. A relaxation stops, often at its first step in the second functional, once it is predicted to gain under 4 meV more in the first or 8 meV in the second, and that gain is counted. One that runs out of steps may have up to 50 meV left. The size correction (after Kumagai and Oba) uses a static permittivity of 31.", "VASP then ran HSE06 on five of the defect's structures and on the perfect cell, with the atoms held. Those are the states that were stable in r²SCAN or might become so, and the hybrid hasn't tested any other charge. The valence-band top is the perfect cell's highest level, moved by HSE06's own step from its k-point to the true top, and the gap of 1.0 eV is HSE06's by our DFT code. These values leave out spin–orbit coupling, which narrows the ground state's gap by 0.07 eV. The step from the perfect cell's highest filled level to the valence-band top is 0.14 eV, by two HSE06 runs in our DFT code on r²SCAN's structures: the perfect supercell at its one k-point, and the crystal's own cell on a k-mesh. Having only one k-point shifts that level, usually downwards through the exact exchange, and counting the step from it cancels that error.", "As the Fermi level rises through the gap, the defect's charge goes from +1 to 0, then −1, then −2, then −3. (+1/0) lies 0.44 eV above the valence-band top and 0.53 eV below the conduction-band bottom. (0/−1) lies 0.60 eV above the valence-band top and 0.37 eV below the conduction-band bottom. (−1/−2) lies 0.79 eV above the valence-band top and 0.18 eV below the conduction-band bottom. (−2/−3) lies 0.91 eV above the valence-band top and 0.06 eV below the conduction-band bottom.", "Counting from the valence-band top, the study from r²SCAN's energies, in the same gap, has (+1/−1) at 0.50 eV; (−1/−2) at 0.77 eV; (−2/−3) at 0.90 eV.", "At a charge of +1, it has 3 Y at 2.23 to 2.25 Å, where Sb had 3 Au at 2.78 Å and 6 Y at 3.39 to 3.47 Å (of which 3 Y are now 4.65 to 4.69 Å away and 3 Au are now 3.08 to 3.11 Å away), and lies 1.5 Å off the site. At a charge of 0, with one unpaired electron and 59% of the atoms' spin on five Y, one O and one Au, it has 3 Y at 2.18 to 2.21 Å, where Sb had 3 Au at 2.78 Å and 6 Y at 3.39 to 3.47 Å (of which 3 Y are now 4.50 to 4.53 Å away and 3 Au are now 3.51 Å away), and lies 1.3 Å off the site. At a charge of −1, it has 3 Y at 2.16 to 2.19 Å, where Sb had 3 Au at 2.78 Å and 6 Y at 3.39 to 3.47 Å (of which 3 Y are now 4.53 to 4.58 Å away and 3 Au are now 3.49 to 3.52 Å away), and lies 1.4 Å off the site. At a charge of −2, with one unpaired electron and 58% of the atoms' spin on four Y and one Au, it has 3 Y at 2.16 Å, where Sb had 3 Au at 2.78 Å and 6 Y at 3.39 to 3.47 Å (of which 3 Y are now 4.46 to 4.57 Å away and 3 Au are now 3.48 to 3.51 Å away), and lies 1.4 Å off the site. At a charge of −3, it has 3 Y at 2.16 Å, where Sb had 3 Au at 2.78 Å and 6 Y at 3.39 to 3.47 Å (of which 3 Y are now 4.43 to 4.55 Å away and 3 Au are now 3.48 to 3.51 Å away), and lies 1.4 Å off the site.", "That near the conduction-band bottom, and at so high a charge, (−1/−2) and (−2/−3) may not lie in the gap at all, given the error of the correction for the cell's size.", "In r²SCAN another spin lay about as low at a charge of −2 and −3. The hybrid wasn't run with that spin, so such a charge may be more stable than it seems here.", "The charges 0, −1 and −2 are stable by 0.10 eV at most, which is within this method's error, so they may not all be stable.", "The remaining notes are on the crystal's structure and ground state.", "Without spin–orbit coupling, a narrow gap in r²SCAN of a compound of Sb, Te, Hg or Tl can be too wide as well as too narrow."]}, "run_times": {"this_property": ["Our DFT code, r²SCAN single point (20 atoms, 3×3×3 k-mesh): 10 s on 4 vCPUs (AMD EPYC).", "Our DFT code, HSE06 single point with band energies (20 atoms, 32 k-points, bands at 1 k-point): 2.7 min on 16 vCPUs (AMD EPYC).", "Our DFT code, r²SCAN single point with band energies (20 atoms, 32 k-points, bands at 4 k-points): 15 s on 4 vCPUs (AMD EPYC).", "Our DFT code, r²SCAN DFPT Γ-point phonons, permittivity and Born charges with their ground state (20 atoms, 4×4×4 k-mesh, further k-points of its own for the field's response): 4.9 min on 16 vCPUs (AMD EPYC).", "pydefect, finite-size charge corrections, 28 runs: 2 to 3 s each on 4 vCPUs, summing to 78 s.", "Our DFT code, HSE06 single point of the perfect supercell for the step to the valence-band top (60 atoms, 1 k-point): 25 s on 16 vCPUs (Intel Xeon).", "Our DFT code, HSE06 single point with band edges for the step to the valence-band top (20 atoms, 64 k-points): 47 s on 16 vCPUs (Intel Xeon).", "Its runs, timed or not, include those on the perfect crystal, and the semilocal search for the defect's structures."]}}